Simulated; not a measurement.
{"formula": "Fe3In2S2", "space_group": "R-3m", "property": "magnetocrystalline anisotropy and orbital moments", "method": {"name": "r²SCAN with spin–orbit coupling, in the projected form, by second variation, summed by tetrahedra, without the spins' canting", "program": "dft", "known_error": "On 20 ferromagnetic metals in our tests, given their measured structures and orders, it had the measured easy direction for 16 and the anisotropy constant within a factor of two for 10, but another order can reverse its sign. r²SCAN has no unique form for spins that can tilt. On 60 random magnets with small cells, in the DFT code but with smearing, older PAW data and coarser k-meshes, the spin–orbit part in its multicollinear form, which we trust less, differed from the projected form's by a median of 21%, and had the other sign for 6."}, "notes": ["The anisotropy field is 2K/M, the magnetic hardness is √(K/μ₀M²), and the bound on the energy product is for a coercivity as large as that field.", "The anisotropy is for 0 K, and includes the dipolar energy. We haven't tested the orbital moments against measurements.", "An element's sites are numbered as they come in the structure.", "The remaining notes are on the crystal's structure and ground state.", "r²SCAN can give a metal moments that are too large, or that the real one lacks, and can choose the wrong order.", "r²SCAN puts the magnetic metals Cr, Fe and Co too low in energy beside many of their compounds, so this crystal's energy above the hull may be too high."], "structure": {"cell": {"a": 5.392, "c": 14.25}, "sites": [["Fe", "9d", 0.5, 0, 0.5], ["In", "3a", 0, 0, 0], ["In", "3b", 0, 0, 0.5], ["S", "6c", 0, 0, 0.2799]], "relaxed_in": "r²SCAN", "starting_structure": "a calculated one from the Alexandria database"}, "values": {"anisotropy_constant_MJ_per_m3": 0.53, "anisotropy_energy_meV_per_magnetic_atom": 0.13, "easy_axis": "c", "direction_is_clear_of_the_k_point_error": true, "anisotropy_field_T": 1.9, "magnetic_hardness_parameter": 1.16, "bound_on_the_energy_product_kJ_per_m3": 97, "spin_magnetisation_T": 0.7, "orbital_moments_μB": {"spins along c": {"Fe": 0.073, "In1": -0.003, "In2": -0.005}, "spins along a": {"Fe": 0.06, "In1": -0.008, "In2": -0.007}}}, "ground_state": {"method": "r²SCAN", "program": "dft", "energy_above_hull_meV_per_atom": 145, "magnetic_order": "ferromagnetic"}, "notes_on_the_results": {"notes": ["Spin–orbit coupling is added to the collinear state by second variation. In r²SCAN the spin moments within atomic spheres are Fe 2.53, In1 −0.09, In2 −0.08 μB.", "The easy axis is c. Spins at right angles to it, along a, cost 0.131 meV per magnetic atom more, so K = 0.53 MJ/m³, to within about 0.05 from the k-points and how they are summed.", "In meV per magnetic atom, the energy along a less that along c is made of +0.184 from spin–orbit coupling in second variation with smearing, −0.008 from removing the smearing and −0.044 from the dipolar fields between the atoms (without a sample's shape). Half the change in each element's spin–orbit energy is Fe +0.313, In −0.121, S −0.012. That splits what two elements cause together equally between them, and would add up to the first part if second order were exact.", "Orbital moments are means over a site's atoms, projected on orthogonalised (Löwdin) atomic orbitals, in second variation, and positive where parallel to the atom's spin.", "The dipolar part is summed over the spin density of the run without spin–orbit coupling. It leaves out each atom's field on itself, taking an atom to be all the points that lie nearest to it. With touching spheres as the atoms, it would be −0.041 meV per magnetic atom, in place of −0.044.", "In its projected form, r²SCAN sees the spin density only along the direction that is being tested, so a tilt of the spins away from that direction has no exchange field. Symmetry lets the spins cant when they lie along some of these directions. The projected form leaves out the energy of that canting, which can exceed the whole anisotropy, and reverse its sign.", "The finest k-mesh has 2,744 points. The directions' energies are summed on it by tetrahedra, which have no smearing but converge more slowly with the k-mesh. The density, the spin and orbital moments and the elements' shares have a Gaussian smearing of 0.1 eV. The PAW data and the cutoff, of 561 eV, are the defaults of the DFT code."]}, "run_times": {"this_property": ["r²SCAN single point (7 atoms, 7×7×7 k-mesh, spin-polarised): 16 s on 4 vCPUs (Intel Xeon).", "NumPy and SciPy, dipolar sum over the spin density: 4 s on 4 vCPUs (Intel Xeon).", "r²SCAN single point with force-theorem magnetic anisotropy, continued from the converged state (7 atoms, 7×7×7 k-mesh, 14×14×14 k-mesh for the non-self-consistent bands, spin-polarised): 2.0 min on 4 vCPUs (Intel Xeon).", "Together these used 9.4 vCPU-minutes."]}}